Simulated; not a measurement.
{"formula": "V2MoFe", "space_group": "Fm-3m", "property": "magnetic ground state among collinear orders", "method": {"name": "r²SCAN", "program": "dft", "known_error": "On metals of V to Ni other than oxides and halides in our tests, it told rightly whether a magnet has a net moment or is an antiferromagnet in 82 of 96, made strong magnets' net moments 14% too large on average, and gave moments to 13 of 22 that have no magnetic order. Its competing phases and elements may have used any of our builds. Put on one zero, their energies agreed within 0.13 meV per atom in nine of ten, but about one magnetic run in fifty ended in another state."}, "notes": ["The moments are spins alone, and a site's is that within a sphere whose radius is about 0.4 of its atom's shortest bond.", "The polarisation is averaged over about 0.1 eV.", "Moments that are too large can reverse the polarisation's sign, as they do in iron.", "r²SCAN puts the magnetic metals Cr, Fe and Co too low in energy beside many of their compounds, so one that has been made can seem unstable, most of all where that element is among its competing phases.", "In our tests r²SCAN made most magnetic metals' net moments too large, a few by over half. A weak moment can be several times too large, and even a large one may not be real."], "caution": "Some of these results are doubtful; see the notes after them.", "values": {"magnetic_order": "ferrimagnetic", "kind_of_order_is_decided_in_this_method": true, "net_moment_μB_per_formula_unit": 0.5, "magnetisation_T": 0.11, "site_moments_μB": {"V": -1.04, "Mo": 0.51, "Fe": 2.47}, "spin_polarisation_at_fermi_level_percent": 15, "list_of_orders": [{"order": "the ground state's order (spins opposed in all of the Fe–V pairs at 2.60 Å and none of the Fe–Fe pairs at 4.24 Å)", "energy_meV_per_magnetic_atom": 0}, {"order": "spins opposed in 2/3 of the Fe–Fe pairs at 4.24 Å (no moment on V and 1.8 μB on Fe)", "energy_meV_per_magnetic_atom": 71}, {"order": "spins opposed in 3/4 of the Fe–V pairs at 2.60 Å and half of the Fe–Fe pairs at 4.24 Å (0.3 μB on V and 1.4 μB on Fe)", "energy_meV_per_magnetic_atom": 86}]}, "structure": {"cell": {"a": 5.996}, "sites": [["V", "8c", 0.25, 0.25, 0.25], ["Mo", "4a", 0, 0, 0], ["Fe", "4b", 0.5, 0.5, 0.5]], "relaxed_in": "r²SCAN", "starting_structure": "a calculated one from the Open Quantum Materials Database"}, "ground_state": {"method": "r²SCAN", "program": "dft", "energy_above_hull_meV_per_atom": 32}, "notes_on_the_results": {"notes": ["By their coarse meshes of k-points, the list's energies can be several meV off.", "Spins are opposed in all of the Fe–V pairs at 2.60 Å and in none of the V–V pairs at 3.00 Å.", "This is the lowest state found from nine collinear starts. The list's distances and energies, per V or Fe atom, are from rougher runs with fewer k-points, on the structure relaxed from parallel spins. Some spins of a parallel start turned over by themselves, so there is no relaxed parallel state to compare with. The list leaves out the state without moments, which lies at +94."]}}